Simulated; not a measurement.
{"formula": "MgO", "space_group": "P3m1", "property": "orbital make-up of the electronic states", "method": {"name": "r²SCAN, with Löwdin's projections of the states", "program": "our DFT code", "known_error": "In our tests on 61 crystals, our DFT code and VASP agreed within 0.05 eV on a centre and 1 point on a share nine times in ten, but another choice of orbitals often changes a share by 10 to 60% of itself, and typically moves a centre by 0.1 eV, or by 0.3 for an early metal's d and 0.7 for a metal's p."}, "notes": ["Our DFT code projects the states on free atoms' orbitals, made orthogonal by Löwdin's method, and our own script averages over energy, so counts and shares are approximate.", "A shell's centre is the mean energy of the middle 80% of its filled states, over all its element's atoms, and its marks are the means around their 10% and 90% points. Its count includes its share of the bonds, so a formally empty shell has one too.", "What a shell has below the lowest energy that is counted, as in the 2s bands of N, O and F, is left out, so its count can be short.", "Energies are from the valence-band top, and states are counted down to −12 eV. A shell may have gaps between its marks, so its centre is a mean and needn't be a level. Weight in a distant band can pull a mark far out, and the centre too.", "The shares of the highest filled and the lowest empty state are means over any states that are degenerate with them. Those within 0.3 eV can differ, since a flatter band nearby can outweigh that state.", "The remaining notes are on the crystal's structure and ground state.", "The gap in r²SCAN is typically 20 to 30% too narrow, by our tests."], "caution": "Some of these results are doubtful; see the notes after them.", "structure": {"cell": {"a": 3.256, "c": 15.486}, "sites": [["Mg", "1a", 0, 0, 0], ["Mg", "1a", 0, 0, 0.3318], ["Mg", "1a", 0, 0, 0.6656], ["Mg", "1b", "1/3", "2/3", 0.1662], ["Mg", "1b", "1/3", "2/3", 0.4974], ["Mg", "1c", "2/3", "1/3", 0.8318], ["O", "1a", 0, 0, 0.2043], ["O", "1a", 0, 0, 0.5368], ["O", "1a", 0, 0, 0.8712], ["O", "1b", "1/3", "2/3", 0.0387], ["O", "1b", "1/3", "2/3", 0.3699], ["O", "1c", "2/3", "1/3", 0.7043]], "relaxed_in": "r²SCAN", "starting_structure": "a calculated one from the Alexandria database"}, "values": {"filled_shells": {"O 2p": {"electrons_per_atom": 5.5, "centre_eV": -1.16, "lower_mark_eV": -2.6, "upper_mark_eV": -0.3}}, "shares_within_0.3_eV_of_the_valence_band_top_percent": {"O 2p": 98, "the rest": 2}, "shares_within_0.3_eV_of_the_conduction_band_bottom_percent": {"O 2p": 3, "the rest": 97}, "shares_of_the_highest_filled_state_percent": {"O 2p": 98, "the rest": 2}, "shares_of_the_lowest_empty_state_percent": {"the rest": 100}}, "ground_state": {"method": "r²SCAN", "program": "our DFT code", "energy_above_hull_meV_per_atom": 129, "magnetic_order": "none"}, "notes_on_the_results": {"notes": ["The rest of the states lies in shells that aren't named, such as most elements' outer s, or in no orbital, as between the atoms. At the conduction-band bottom it is so large that the named shells are a poor description. Most metals' empty p shells aren't projected on, so their neighbours' counts and shares take in part of that weight.", "The remaining notes are on the crystal's structure and ground state.", "The crystal lies 129 meV per atom above another structure of this formula, a measured one (COD 9006768) in space group Fm-3m."]}, "run_times": {"this_property": ["Our DFT code, r²SCAN single point with density of states (12 atoms, 243 k-points, 1,600-point k-mesh for the density of states): 14 s on 16 vCPUs (AMD EPYC)."]}}